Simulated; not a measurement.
{"formula": "AgZn2AlTe4", "space_group": "I-42m", "property": "point defect", "of": {"defect": "In on Zn's site"}, "method": {"name": "r²SCAN+rVV10 supercell at one k-point, searched from several starting structures in PBEsol, corrected for its size, and set against HSE06's band edges", "program": "VASP 6.6.1, with our DFT code for the band edges and the permittivity, and pydefect 0.10.1 for the correction", "known_error": "Twenty donors' levels were 0.15 eV from measured ones on average, but the seven deeper than 0.1 eV were 0.4 off and the worst 1.4; formation energies were 0.5 eV off for Schottky and Frenkel pairs, nearly all in halides, and a like calculation of neutral oxygen vacancies was 0.8 eV off."}, "notes": ["Charges from +1 to −1 were calculated, in a supercell of 48 atoms whose images lie 11.5 Å apart. There, at one mean-value k-point, away from Γ, VASP relaxed nine defect structures with PBEsol, and then, with r²SCAN+rVV10, the best at each charge that the defect held. A relaxation stops, often at its first step in the second functional, once it is predicted to gain under 4 meV more in the first or 8 meV in the second, and that gain is counted. One that runs out of steps may have up to 50 meV left. The size correction (after Kumagai and Oba) uses a static permittivity of 10.0 to 10.1 by axis.", "Only the nearest neighbours are listed, so longer bonds may be left out.", "The remaining notes are on the crystal's structure and ground state.", "r²SCAN+rVV10 puts Cu's and Ag's filled d levels too high, so such a compound's gap is typically 0.6 to 1.1 eV too narrow, and can close.", "With spin–orbit coupling a gap in r²SCAN+rVV10 is usually too narrow, so it needn't be nearer the real one than the gap without."], "caution": "Some of these results are doubtful; see the notes after them.", "values": {"host_band_gap_eV": 2.08, "stable_charges": null, "transition_levels": [{"charges": "+1/0", "above_valence_band_eV": null, "below_conduction_band_eV": null}, {"charges": "0/-1", "above_valence_band_eV": null, "below_conduction_band_eV": null}], "formation_energy_with_fermi_level_at_valence_band_top_eV": {"+1": -0.55, "0": null, "-1": 2.74}, "formation_energy_with_fermi_level_in_mid_gap_eV": null, "growth_for_these_energies": {"favours_the_defect": "most", "chemical_potentials_from_elements_at_0_K_eV": {"In": -0.54, "Zn": -0.69}, "in_equilibrium_with": ["the phases into which the crystal would decompose, in its place", "elemental Ag", "solid ZnInAlTe₄ from OQMD"]}, "unpaired_electrons": {"+1": 0, "0": 1, "-1": 0}}, "structure": {"cell": {"a": 6.202, "c": 12.129}, "sites": [["Ag", "2a", 0, 0, 0], ["Zn", "4d", 0, 0.5, 0.25], ["Al", "2b", 0, 0, 0.5], ["Te", "8i", 0.2406, 0.2406, 0.3719]], "relaxed_in": "r²SCAN+rVV10", "starting_structure": "a calculated one, made by putting other elements into a structure from the Materials Project or the Crystallography Open Database and relaxing it with the learned potential PET-OMat"}, "ground_state": {"method": "r²SCAN+rVV10", "program": "our DFT code", "energy_above_hull_meV_per_atom": 5, "magnetic_order": "none"}, "notes_on_the_results": {"notes": ["Aligned by the mean electrostatic potential, HSE06's valence-band top lies 0.29 eV below r²SCAN+rVV10's, and its conduction-band bottom 0.18 eV above r²SCAN+rVV10's, whose gap is 1.61 eV with the supercell's settings. These values leave out spin–orbit coupling, which narrows the ground state's gap by 0.22 eV. Unless it is said below, a deep level stays put while those edges move, so its depth changes by that edge's shift.", "The charges' crossing (+1/−1) lies 1.64 eV above the valence-band top.", "At a charge of +1, it has 4 Te at 2.81 Å, where Zn had 4 Te at 2.65 Å. At a charge of −1, it has 5 Te at 2.97 to 3.57 Å, 1 Ag at 2.99 Å, 1 Al at 3.07 Å and 1 Zn at 3.10 Å, where Zn had 4 Te at 2.65 Å (of which 1 Te is now 4.25 Å away), and lies 1.9 Å off the site. At a charge of 0 the defect has the localised electron. 34% of its orbital is on one In, with 47% in all on four Te nearby. The In's 4 bonds to Te, of 2.81 Å, lengthen by between 0.09 and 0.12 Å.", "These energies put the crystal 5 meV per atom above its competing phases of other formulas, which is within the functional's error, so it is taken as level with them, which narrows the chemical potentials' range or fixes them.", "The following capture's numbers are only for information, and aren't settled, since the energy of one of its two charges isn't. At a charge of 0 the defect can capture a hole from the valence-band top, which frees 1.60 eV. The atoms then move, by 3.4 amu^½ Å in mass-weighted distance, and give 0.30 eV to phonons, so the emission peaks at 1.30 eV. Of that relaxation, 0.05 eV is the correction for the cell's size, mostly for the ions' polarisation beyond it. The motion and its forces are only those within the cell. By the forces that set off that motion, the phonons' mean energy is 20 meV, and so the Huang–Rhys factor is 15. That makes the band 0.18 eV wide at half its height in the cold, and 0.30 eV at 300 K. The two states' parabolas cross 1.4 eV up, which is the classical barrier to capture without light. Any error in HSE06's gap passes into these energies.", "At a charge of 0 the electron is loosely trapped. In our tests such ones came out up to 1.1 eV deeper than in HSE06, so that charge's energy and levels aren't settled. That charge may be the lowest in mid-gap, so the energy there isn't settled.", "These numbers aren't settled, and are only for information. The charges that came out stable are +1, 0 and −1. With the Fermi level at the valence-band top, the formation energy came out at 1.05 eV at a charge of 0. A localised carrier's energy is from an orbital of the distorted cell without it, and moves with its band edge from r²SCAN to HSE06. Counted from the valence-band top, the runs put the level (+1/0) at 1.60 eV and the level (0/−1) at 1.69 eV. In mid-gap the formation energy came out at 0.49 eV.", "With the Fermi level less than 0.55 eV above the valence-band top its energy is below zero, so it would form until it had pushed the Fermi level back."]}, "run_times": {"this_property": ["Our DFT code, r²SCAN single point, 2 runs (8 atoms): 8 s (36 k-points) and 14 s (200 k-points) on 4 vCPUs (Intel Xeon 6975P-C).", "Our DFT code, r²SCAN single point with band energies, 3 runs (8 atoms): from 8 s (36 k-points, bands at 13 k-points) to 22 s (36 k-points, bands at 49 k-points) on 4 vCPUs, summing to 38 s.", "Our DFT code, HSE06 single point with band energies (8 atoms, 75 k-points, bands at 2 k-points): 61 s on 16 vCPUs (Intel Xeon).", "Our DFT code, r²SCAN DFPT Γ-point phonons, permittivity and Born charges with their ground state (8 atoms, 75 k-points, 7×7×7 k-mesh for the density and further k-points of its own for the field's response): 3.4 min on 4 vCPUs (Intel Xeon 6975P-C).", "pydefect, finite-size charge corrections, 13 runs: 2 to 5 s each on 4 vCPUs, summing to 38 s.", "Its runs, timed or not, include those on the perfect crystal, and any on an element, but not those behind its hull of competing phases."]}}